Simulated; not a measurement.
{"formula": "Ag4BrCl2F", "space_group": "Pmn2_1", "property": "band gap", "method": {"name": "HSE06, without phonons or spin–orbit coupling, but for the values that name the coupling", "program": "dft", "known_error": "In our tests on 80 compounds of Cu or Ag, HSE06 missed the measured gap by 0.35 eV on average, and was usually too narrow."}, "notes": ["HSE06's band edges were sought on its k-mesh, at points where the ground state's bands lie at or near their edges, and where its own levels pointed to a narrower gap. So a place that symmetry doesn't fix is usually taken from those bands, and is only rough.", "Coordinates of k are in the reciprocal axes of the conventional cell."], "caution": "The crystal's structure or ground state is in some doubt; see the notes after the results.", "values": {"band_gap_eV": 2.07, "gap_type": "indirect", "valence_top_at": "near k = (0.03, 0.01, 0.48)", "conduction_bottom_at": "Γ", "least_direct_gap_eV": 2.85, "least_direct_gap_at": "Γ", "band_gap_with_spin_orbit_eV": 2.05}, "structure": {"cell": {"a": 8.046, "b": 7.638, "c": 5.467}, "sites": [["Ag", "2a", 0, 0.0353, 0.0159], ["Ag", "2a", 0, 0.6517, 0.5], ["Ag", "4b", 0.2903, 0.6741, 1.0143], ["Br", "2a", 0, 0.0492, 0.5175], ["Cl", "4b", 0.2002, 0.3367, 0.0166], ["F", "2a", 0, 0.7363, 0.0298]], "relaxed_in": "r²SCAN+rVV10", "starting_structure": "a calculated one from the Alexandria database"}, "ground_state": {"method": "r²SCAN+rVV10", "program": "dft", "energy_above_hull_meV_per_atom": 55, "band_gap_eV": 1.14, "magnetic_order": "none"}, "notes_on_the_results": {"notes": ["The gap with spin–orbit coupling is HSE06's, less the 0.02 eV that the coupling takes from the gap in r²SCAN on this structure.", "The remaining notes are on the crystal's structure and ground state.", "The crystal's relaxation moved far from the starting structure."]}, "run_times": {"this_property": ["HSE06 single point with band energies (16 atoms, 54 k-points, bands at 4 k-points): 1.7 min on 16 vCPUs (Intel Xeon).", "r²SCAN single point, 2 runs (16 atoms): 16 s (24 k-points) and 47 s (120 k-points) on 4 vCPUs (Intel Xeon).", "r²SCAN single point with band energies (16 atoms, 24 k-points, bands at 56 k-points): 17 s on 16 vCPUs (Intel Xeon).", "r²SCAN single point with band energies, 5 runs (16 atoms, 24 k-points): from 29 s (bands at 18 k-points) to 46 s (bands at 15 k-points) on 4 vCPUs (Intel Xeon), summing to 3.1 min.", "r²SCAN+SOC single point with band energies (16 atoms, 24 k-points, with a search for the band edges over many further k-points): 2.1 min on 16 vCPUs (Intel Xeon).", "Together these used 82 vCPU-minutes.", "Of these, the runs added for a study of the band edges with spin–orbit coupling (methods run: r²SCAN, r²SCAN+SOC) used 55 vCPU-minutes.", "A calculation may also rest on runs that weren't added for it."]}}